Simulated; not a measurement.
{"formula": "BaTbAgTe3", "space_group": "Cmcm", "property": "electric field gradients and quadrupole couplings", "method": {"name": "r²SCAN+rVV10", "program": "our DFT code", "known_error": "In our tests on 74 crystals, 83 quadrupole couplings of various elements lay typically 10% from the measured ones, and within 25% four times in five, though small ones can be far off."}, "notes": ["The gradients are for atoms at rest. Vzz is the tensor's principal value of largest size. A coupling is the size of eQVzz/h, for the isotope's tabulated quadrupole moment Q (Stone, IAEA, INDC(NDS)-0833, 2021). A site's number counts its element's sites in the structure's order.", "Spin–orbit coupling is left out, which can move the gradients at and beside Te. In our tests it moved some heavy elements' by next to nothing, and Bi's in Bi₂Se₃ by over half.", "Any hyperfine field from the 4f moments of Tb is left out.", "The remaining notes are on the crystal's structure and ground state.", "Tb is calculated as trivalent, with its 4f electrons held in the core, so their moment and levels are left out. Its PAW file is pslibrary's, regenerated with an added f projector that was set by agreement with VASP.", "r²SCAN+rVV10 puts Cu's and Ag's filled d levels too high, so such a compound's gap is typically 0.6 to 1.1 eV too narrow, and can close.", "With spin–orbit coupling a gap in r²SCAN+rVV10 is usually too narrow, so it needn't be nearer the real one than the gap without.", "The ground state's values with spin–orbit coupling are our DFT code's without it, plus the changes that VASP finds in r²SCAN, since our DFT code can't add it with our PAW files that hold 4f electrons in the core."], "caution": "The crystal's structure or ground state is in some doubt; see the notes after the results.", "values": {"sites": {"Ag": {"Vzz_1e21_V_per_m2": 1.47, "asymmetry": 0.77}, "Ba": {"Vzz_1e21_V_per_m2": -2.3, "asymmetry": 0.02, "Vzz_axis": "along a", "isotope": "137Ba", "quadrupole_coupling_size_MHz": 13.1, "highest_NQR_line_MHz": 6.57}, "Tb": {"Vzz_1e21_V_per_m2": null}, "Te1": {"Vzz_1e21_V_per_m2": -11.0, "asymmetry": 0.31}, "Te2": {"Vzz_1e21_V_per_m2": 13.7, "asymmetry": 0.27}}}, "structure": {"cell": {"a": 4.503, "b": 14.973, "c": 11.418}, "sites": [["Ag", "4c", 0, 0.4686, 0.25], ["Ba", "4c", 0, 0.755, 0.25], ["Tb", "4a", 0, 0, 0], ["Te", "4c", 0, 0.0799, 0.25], ["Te", "8f", 0, 0.3606, 0.0515]], "relaxed_in": "r²SCAN+rVV10", "starting_structure": "a calculated one from the Open Quantum Materials Database"}, "ground_state": {"method": "r²SCAN+rVV10", "program": "our DFT code", "energy_above_hull_meV_per_atom": 0, "magnetic_order_without_4f_moments": "none"}, "notes_on_the_results": {"notes": ["In 10²¹ V/m², Vzz comes out as +3.32 (asymmetry 0.79) at Tb. That isn't given as a value, since the 4f electrons are frozen as a round shell, which leaves out their own gradient.", "The remaining notes are on the crystal's structure and ground state.", "The ground state's band edges weren't searched for again with spin–orbit coupling, so its gap with that may be too wide."]}, "run_times": {"this_property": ["Our DFT code, r²SCAN+rVV10 single point with electric field gradients (12 atoms, 120 k-points): 33 s on 4 vCPUs (AMD EPYC)."]}}